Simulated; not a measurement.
{"formula": "CoNiCu", "space_group": "P3m1", "property": "optical response and colour of a metal", "method": {"name": "r²SCAN", "program": "dft", "known_error": "In our tests on 21 metals, its reflectance near 633 nm missed the measured one by 4 percentage points in the median, but by 19 to 28 in copper, TiN and AuAl₂, and in an earlier test by 38 in VN."}, "notes": ["The spectrum is that of independent particles, without local fields or spin–orbit coupling. The free electrons' damping isn't calculated, but taken as 0.1 eV. The transitions between bands are smeared by 0.1 eV, and their lifetimes, which would smooth peaks and dips, are left out.", "A reflectance is a flat surface's at normal incidence, and the colour is that of its mirror reflection in daylight. They and ε are means over polarisations. The film is free-standing and has that mean ε, and the sunlight is AM1.5G. The sphere is far smaller than the wavelength, and a value for a range is a mean over photon energy.", "r²SCAN puts the filled d bands of Cu too high, so any transitions from them begin too low, in a true metal by some tenths of an eV. These are the figures of the magnetic order that is given, and can change much with that order. The plasma energy and colour can be far off if the moments are false.", "The lowest plasmon is taken as the first energy at which ε₁ rises through zero with an ε₂ under 2, or under 5 if that zero is sharp. The strongest peak of energy loss can lie far higher. Over 8 eV ε₁ often grazes zero, so the plasmon can be many eV wide, and another zero could have counted. Its energy hasn't been tested against measurement.", "The remaining notes are on the crystal's structure and ground state.", "r²SCAN puts the magnetic metals Cr, Fe and Co too low in energy beside many of their compounds, so one that has been made can seem unstable, most of all where that element is among its competing phases.", "r²SCAN can give a metal moments that are too large, or that the real one lacks, and can choose the wrong order."], "values": {"unscreened_plasma_energy_of_free_electrons_eV": 5.08, "least_unscreened_plasma_energy_over_polarisations_eV": 2.74, "polarisation_of_plasmon_and_onset": "across c", "lowest_plasmon_eV": 11.27, "interband_onset_eV": null, "reflectance_percent": {"450 nm": 61, "550 nm": 67, "633 nm": 70, "650 nm": 70}, "permittivity_at_633_nm": {"ε1": -15, "ε2": 24}, "interband_ε2": {"0.5 eV": 115, "0.75 eV": 83, "1 eV": 56, "1.25 eV": 39, "1.5 eV": 34, "2 eV": 22, "3 eV": 13, "5 eV": 4.4}, "plasmonic_quality_−ε1/ε2_at_633_nm": 0.63, "colour_CIELAB": {"L*": 86, "a*": 0, "b*": 5, "C*": 5}, "sunlight_absorbed_by_an_opaque_piece_percent": 29, "daylight_through_a_10_nm_film_percent": 20, "width_of_hyperbolic_range_eV": 0.0, "absorption_of_a_small_sphere_in_water_um2_per_um3": {"400 to 700 nm": 15, "700 to 1350 nm": 3.3}, "mean_interband_ε2_from_800_to_2500_nm": 61}, "structure": {"cell": {"a": 2.476, "c": 6.195}, "sites": [["Co", "1a", 0, 0, 0], ["Ni", "1b", "1/3", "2/3", 0.3231], ["Cu", "1c", "2/3", "1/3", 0.659]], "relaxed_in": "r²SCAN", "starting_structure": "a calculated one from the Alexandria database"}, "ground_state": {"method": "r²SCAN", "program": "dft", "energy_above_hull_meV_per_atom": 83, "magnetic_order": "antiferromagnetic"}, "notes_on_the_results": {"notes": ["The free electrons' plasma energy is 5.08 eV (5.9 across c and 2.7 along c). The plasmon is given for light polarised across c, where the crystal conducts best. With the transitions between bands, the lowest plasmon lies at 11.27 eV, where that polarisation's ε₁ rises through zero and ε₂, with the free electrons' part, is 1.9.", "Up to 8 eV, the mean ε₂ of the transitions between bands has a local peak of 5.9 at 6.0 eV. For light polarised across c, the ε₂ of the transitions between bands is already over 1 at 0.3 eV, the lowest energy that is looked at, so no onset is given. A clear window, in which it stays under 1 just above the plasmon, is looked for only where the plasmon lies under 5 eV.", "At 633 nm, depending on the polarisation, it reflects 67% across c and 74% along c, a contrast of 6 points by the unrounded values.", "Between 0.5 and 5 eV, a small sphere of it in water absorbs with its most prominent peak at 4.92 eV, where its cross-section for each volume is 104 μm² per μm³ and ε is −1.7 + 4.1i for the polarisation that absorbs most. The sphere's plasmon needs ε₁ near −3.5 and a small ε₂.", "From 0.3 eV, the lowest energy that is looked at, to 0.69 eV, ε₁ is negative for one polarisation and positive for another, and that is the widest of several such stretches. But to count as hyperbolic it has to be larger in size than ε₂ in both, and no such range is 0.05 eV wide. Within that stretch it comes nearest at 0.36 eV, where ε is −175 + 176i across c and 96 + 124i along c."]}, "run_times": {"this_property": ["r²SCAN single point with independent-particle optics (6 atoms, 3,528 k-points, 101 bands, k·p interpolation between the k-points, spin-polarised): 3.0 min on 16 vCPUs (Intel Xeon)."]}}